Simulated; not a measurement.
{"formula": "Cd3BeS4", "space_group": "I-42m", "property": "lattice thermal conductivity", "of": {"temperature_K": 300}, "method": {"name": "the phonons' Boltzmann equation with three-phonon, four-phonon and isotope scattering, and wave-like tunnelling between branches, on forces from r²SCAN", "program": "The DFT code, phono3py 4.13 and FourPhonon 1.3, with our own scripts for the force constants", "known_error": "In our test of r²SCAN near 300 K on 44 crystals that are bonded in three dimensions, it lay typically 13% above single crystals' measured values and 50% above polycrystals', and one in ten was off by a factor of 2."}, "notes": ["Cd and Be are ordered here on sites with like surroundings, over which a real sample may mix them at random. The conductivity is the ordered model's. Scattering by disorder is left out, so the disordered alloy's may be several times lower, above all where it mixes unlike masses.", "The conductivity is a mean over directions, for the perfect lattice as it is at 0 K, whether or not that survives to this temperature.", "The force constants were fitted to the forces in 140 randomly displaced supercells, with Born charges found by perturbation theory with r²SCAN.", "The strongest bonds set the cubic forces' share, which says little of a loosely held atom.", "The carriers' medians are weighted by the heat that each mode carries, and that of the free path needn't be the product of the other two. These medians follow whichever modes still carry the heat, so more scattering can raise them.", "Branches are counted from the lowest at each wavevector.", "The phonons' mesh has 1,210 wavevectors, and a listed mode's share of the heat is that of all its equivalent wavevectors together. The modes nearest Γ also stand for the longer waves that the mesh misses, so their shares, and those of the lowest frequencies, depend on the mesh.", "Tunnelling between branches is in the conductivity, and is left out of the shares of the heat and of the medians.", "The grains' walls are taken to scatter every phonon. The values by axis within one grain have the bulk crystal's tunnelling.", "An element's sites are numbered in the order in which the structure lists them.", "Wavevectors q are in the reciprocal axes of the conventional cell.", "The remaining notes are on the crystal's structure and ground state.", "The gap in r²SCAN is typically 20 to 30% too narrow, by our tests."], "structure": {"cell": {"a": 5.634, "c": 11.119}, "sites": [["Cd", "2a", 0, 0, 0], ["Cd", "4d", 0, 0.5, 0.25], ["Be", "2b", 0, 0, 0.5], ["S", "8i", 0.2186, 0.2186, 0.3887]], "relaxed_in": "r²SCAN", "starting_structure": "a calculated one from the Alexandria database"}, "values": {"conductivity_W_per_m_K": 6.4, "conductivity_by_axis_W_per_m_K": {"a": 6.7, "b": 6.7, "c": 5.9}, "isotopically_pure_conductivity_W_per_m_K": 6.6, "conductivity_in_100_nm_grains_W_per_m_K": 2.9, "conductivity_by_axis_within_one_100_nm_grain_W_per_m_K": {"a": 3.1, "b": 3.1, "c": 2.5}, "frequency_below_which_heat_is_carried_in_100_nm_grains_cm-1": {"50%": 48, "90%": 95}, "percent_of_heat_by_the_lowest_three_branches_in_100_nm_grains": 65, "lattice_thermal_diffusivity_mm2_per_s": 3.8, "isochoric_heat_capacity_MJ_per_m3_K": 1.67, "heat_carriers": {"median_free_path_nm": 150, "median_speed_km_per_s": 2.2, "median_lifetime_ps": 54, "percent_of_heat_capacity_that_carries_half_the_heat": 0.46}, "frequency_below_which_heat_is_carried_cm-1": {"50%": 36, "90%": 79}, "percent_of_heat_by_frequency_cm-1": {"0 to 20": 17, "20 to 30": 27, "30 to 40": 16, "40 to 50": 13, "50 to 60": 8, "60 to 70": 5, "70 to 80": 4, "80 to 90": 3, "90 to 100": 2, "over 100": 4}, "percent_of_heat_by_branch": {"1": 28, "2": 26, "3": 27, "4": 3, "5": 3, "6": 6, "7 to 24": 7}, "modes_that_carry_the_most_heat": [{"branch": 3, "at": "q = (1/11, 0, 0)", "equivalent_wavevectors": 4, "frequency_cm-1": 24, "speed_km_per_s": 4.4, "lifetime_ps": 190, "percent_of_heat": 7.9}, {"branch": 3, "at": "q = (1/11, 0, 1/5)", "equivalent_wavevectors": 8, "frequency_cm-1": 38, "speed_km_per_s": 4.3, "lifetime_ps": 62, "percent_of_heat": 4.7}, {"branch": 2, "at": "q = (1/11, 0, 0)", "equivalent_wavevectors": 4, "frequency_cm-1": 14, "speed_km_per_s": 2.6, "lifetime_ps": 320, "percent_of_heat": 4.6}, {"branch": 3, "at": "q = (0, 0, 1/5)", "equivalent_wavevectors": 2, "frequency_cm-1": 26, "speed_km_per_s": 4.2, "lifetime_ps": 150, "percent_of_heat": 3.3}, {"branch": 1, "at": "q = (1/11, 0, 0)", "equivalent_wavevectors": 4, "frequency_cm-1": 13, "speed_km_per_s": 2.4, "lifetime_ps": 260, "percent_of_heat": 3.2}, {"branch": 1, "at": "q = (1/11, 0, 1/5)", "equivalent_wavevectors": 8, "frequency_cm-1": 15, "speed_km_per_s": 1.8, "lifetime_ps": 230, "percent_of_heat": 2.9}, {"branch": 3, "at": "q = (1/11, 1/11, 0)", "equivalent_wavevectors": 4, "frequency_cm-1": 35, "speed_km_per_s": 4.4, "lifetime_ps": 65, "percent_of_heat": 2.4}, {"branch": 3, "at": "q = (1/11, 1/11, 1/5)", "equivalent_wavevectors": 8, "frequency_cm-1": 48, "speed_km_per_s": 4.3, "lifetime_ps": 36, "percent_of_heat": 2.3}], "heat_capacity_weighted_anharmonic_linewidth_percent_of_frequency": 1.3, "cubic_forces_at_classical_thermal_displacements_percent_of_harmonic": 21, "four_phonon_percent_of_heat_carrying_phonons_scattering": 15, "tunnelling_percent_of_conductivity": 1}, "ground_state": {"method": "r²SCAN", "program": "dft", "energy_above_hull_meV_per_atom": 32, "magnetic_order": "none"}, "notes_on_the_results": {"notes": ["The conductivity would be 20% higher without four-phonon scattering, and unchanged in the relaxation-time approximation.", "Our own correction for the longest sound waves, which phono3py's mesh samples poorly, gives 16% of the conductivity.", "Tunnelling isn't calculated again for the mean values without four-phonon scattering, with one isotope of each element and in grains, but is held at 0.09 W/(m K).", "By the fitted force constants, the lowest optical mode at Γ is 63 cm⁻¹, moving the atoms mostly perpendicular to c, with 86% of its kinetic energy on Cd (49% on Cd1 and 37% on Cd2) and 14% on S; and the lowest mode of the waves that double the cell, at q = (1/2, 1/2, 0), is 44 cm⁻¹, with 82% of its kinetic energy on Cd (44% on Cd2 and 39% on Cd1) and 18% on S.", "A separate calculation of its harmonic spectrum, by frozen waves, found no imaginary mode at its own wavevectors."]}, "run_times": {"this_property": ["Drawing of randomly displaced supercells: 1 s on 4 vCPUs (AMD EPYC).", "r²SCAN single point, 54 runs: from 9 s (40 atoms, 2×2×2 k-mesh) to 19 s (40 atoms, 12 k-points) on 16 vCPUs (AMD EPYC), summing to 11 min.", "r²SCAN single point, 90 runs: from 10 s (24 atoms, 12 k-points) to 44 s (40 atoms, 6 k-points) on 4 vCPUs (AMD EPYC), summing to 32 min.", "r²SCAN DFPT permittivity and Born charges with their ground state (8 atoms, 5×5×5 k-mesh, further k-points of its own for the field's response): 15 s on 16 vCPUs (AMD EPYC).", "phono3py and FourPhonon, phonon Boltzmann transport with three-phonon scattering and randomly sampled four-phonon processes, after a fit of force constants to given forces (8 atoms, 1,210 three-phonon q-points): 2.8 min on 16 vCPUs (Intel Xeon).", "Together these used 5.9 vCPU-hours."]}}